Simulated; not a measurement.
{"formula": "MgZrPd2Ag2In2", "space_group": "P-4m2", "property": "Bader charges", "method": {"name": "r²SCAN, with Bader's analysis of the density", "program": "our DFT code", "known_error": "In our tests on over 100 crystals, our DFT code's and VASP's mean charges of an element differed by 0.01 e in the median, and by about 0.3 e at most, in perchlorates, where our DFT code's match a calculation with all the electrons."}, "notes": ["Sites are numbered by element in the order of the structure's list, and are given only where an element's atoms differ by 0.05 e or more.", "A Bader charge is not an oxidation state: in a salt it's usually smaller, and in an alloy it also counts how the atoms share the space.", "Our own script averages the atoms' charges, and gives any maximum of the density on a bond between two like atoms of a non-metal or metalloid to those atoms.", "Electrons between the atoms, as in an electride, count as an atom's unless the density has a maximum there."], "structure": {"cell": {"a": 4.722, "c": 6.525}, "sites": [["Mg", "1a", 0, 0, 0], ["Zr", "1c", 0.5, 0.5, 0.5], ["Pd", "2g", 0, 0.5, 0.2648], ["Ag", "2g", 0, 0.5, 0.7627], ["In", "1b", 0.5, 0.5, 0], ["In", "1d", 0, 0, 0.5]], "relaxed_in": "r²SCAN", "starting_structure": "a calculated one from the Open Quantum Materials Database"}, "values": {"mean_charges_e": {"Mg": 1.6, "Zr": 1.63, "Pd": -1.12, "Ag": -0.68, "In": 0.18}, "charges_of_unlike_sites_e": {"In1": 0.09, "In2": 0.27}, "mean_basin_volumes_Å3": {"Mg": 6.1, "Zr": 14.2, "Pd": 22.4, "Ag": 21.0, "In": 19.2}}, "ground_state": {"method": "r²SCAN", "program": "our DFT code", "energy_above_hull_meV_per_atom": 44, "magnetic_order": "none"}, "run_times": {"this_property": ["Our DFT code, r²SCAN single point with Bader charges (8 atoms, 640 k-points): 27 s on 4 vCPUs (AMD EPYC)."]}}